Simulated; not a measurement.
{"material": "amorphous B₅₉N₄₁ at 3.317 g/cm³", "family": "covalent amorphous films", "design": {"base": "B", "second": "N", "second_percent": 41, "third": null, "third_percent": 0, "fourth": null, "fourth_percent": 0, "packing": 98}, "nominal_atomic_percent": {"B": 59.0, "N": 41.0}, "method": "One cell of this glass, which learned potentials quenched from the melt and DFT then relaxed. One cell's values scatter about the glass's. Springs hindered gas molecules from forming while it was hot, and where there is Si they also hinder any O from bonding to C or H. The density is an input. So fast a quench leaves far more dangling bonds than a real film has, and the composition may really crystallise or unmix. VASP then calculated the cells in r²SCAN+rVV10 at one k-point, without spin. A cell counts as relaxed if no force is over 0.15 eV/Å. A learned potential proposes how the ions follow a strain or a field, and directions in which it slides are pinned. That can leave one cell's modulus a fifth too high. The moduli are Voigt's averages, an upper bound. Neighbours are counted within 0.4 Å of the sum of their covalent radii but not across four-membered rings, and their means are over the atoms other than hydrogen. The mean bond length averages each kind of bond's median, and leaves out bonds to hydrogen. The formation energy is from the elements' crystals and molecules, whose runs had their own cutoff and k-meshes, with no correction. The electrons' responses are plain r²SCAN's. The spectrum is of independent electrons on a finer mesh, with the empty bands raised by HSE06's shift. The index is at 633 nm, from ε∞ in a finite field, with that spectrum's dispersion. A defect's absorption can pull a cell's index below √ε∞.", "check_against_measurements": {"summary": "Against measurements on deposited films, at their measured densities, this method's mean error, and its root-mean-square error in a change, were: Young's modulus 15% high and 31% (9 cases, and 4 with no value); index 31% high and 76% (10 cases, and 7 with no value); dielectric constant κ 4% low and 23% (13 cases, and 1 with no value). Over amorphous materials of all sorts, they were 1% high and 2% for 50 bond lengths, and 1% high and 13% for 53 coordination numbers. The index did no better than predicting no change. No formation energy or thermal conductivity was compared.", "properties": {"Young's modulus": {"bar": "missed, with an error in a change of 31%, against a bar of 22% and 143% for predicting no change", "least_change_taken_as_resolved": "37%"}, "dielectric constant κ": {"bar": "missed, with an error in a change of 23%, against a bar of 15% and 40% for predicting no change", "least_change_taken_as_resolved": "27%"}, "mean bond length": {"bar": "missed, with an error in a change of 2.7% among films, against a bar of 2% and 22% for predicting no change", "least_change_taken_as_resolved": "4%"}, "mean coordination number": {"bar": "missed, with an error in a change of 13% (15% among films), against a bar of 10% and 69% for predicting no change", "least_change_taken_as_resolved": "17%"}}, "failed": {"refractive index": "an error in a change of 76%, against a bar of 3.5% and 18% for predicting no change"}}, "atoms_in_the_cell": {"B": 59, "N": 41}, "density_g_per_cm3": 3.317, "youngs_modulus_gpa": 660.545, "mean_coordination": 4.1, "mean_bond_length_angstrom": 1.578, "formation_energy_ev_per_atom": -0.588, "pressure_gpa": 31.876, "static_dielectric_constant": 9.887, "refractive_index": 2.702, "bulk_modulus_gpa": 398.02, "shear_modulus_gpa": 269.962, "electronic_dielectric_constant": 6.319, "hse06_gap_between_levels_at_gamma_ev": 1.419, "failures": [], "structure_from_the_learned_potential": {"cubic_cell_side_angstrom": 8.466, "positions_angstrom": {"B": [[1.834, 3.413, 7.372], [4.272, 5.041, 1.688], [7.643, 8.433, 7.418], [5.273, 1.625, 4.371], [5.274, 5.938, 5.361], [4.382, 3.799, 3.865], [7.698, 3.739, 1.404], [1.343, 7.622, 6.469], [2.807, 1.905, 0.936], [0.036, 3.688, 3.49], [2.753, 5.781, 8.036], [0.151, 1.867, 6.364], [5.655, 6.938, 7.178], [6.503, 2.799, 4.216], [2.106, 4.401, 2.449], [3.352, 2.523, 2.281], [0.664, 7.509, 4.859], [3.606, 2.329, 5.984], [3.217, 4.654, 5.856], [1.536, 2.203, 2.247], [3.711, 1.421, 3.526], [0.758, 7.444, 0.238], [1.494, 3.116, 4.827], [7.854, 4.166, 5.779], [7.43, 6.328, 5.717], [4.442, 7.044, 3.498], [7.79, 0.99, 0.989], [4.165, 1.06, 1.599], [7.112, 2.114, 2.06], [0.434, 0.016, 1.955], [1.829, 6.492, 3.919], [5.278, 5.404, 7.086], [6.361, 5.105, 3.249], [4.124, 3.622, 8.081], [7.022, 7.496, 3.602], [2.443, 0.308, 3.645], [5.463, 3.961, 6.147], [6.131, 4.714, 8.319], [2.86, 0.278, 0.663], [0.102, 1.216, 3.978], [3.08, 6.704, 5.787], [4.283, 7.439, 0.784], [0.822, 6.094, 5.735], [4.343, 0.066, 5.606], [5.306, 0.83, 2.908], [3.359, 8.365, 7.568], [5.564, 7.043, 1.79], [2.411, 6.771, 1.931], [0.157, 2.141, 0.194], [1.96, 0.499, 5.306], [0.087, 5.955, 2.126], [5.651, 0.646, 8.35], [7.094, 7.179, 1.092], [5.805, 1.618, 6.987], [6.893, 0.246, 5.64], [5.861, 3.233, 1.8], [5.712, 1.574, 1.463], [1.771, 3.969, 0.843], [8.463, 5.218, 8.037]], "N": [[2.488, 3.362, 5.982], [3.781, 4.969, 7.298], [7.749, 4.765, 2.575], [5.117, 4.126, 0.754], [8.179, 5.391, 6.546], [6.619, 6.076, 4.499], [4.292, 7.142, 5.125], [7.94, 7.315, 2.435], [1.496, 5.787, 2.639], [4.793, 7.914, 7.886], [5.132, 5.858, 2.612], [1.502, 3.295, 3.284], [6.674, 3.526, 5.52], [2.232, 5.711, 5.226], [2.814, 3.072, 0.04], [0.683, 2.534, 7.418], [2.658, 7.104, 7.096], [0.65, 3.002, 1.227], [5.761, 3.714, 3.279], [8.355, 6.326, 0.584], [6.858, 7.433, 6.501], [7.419, 4.271, 0.057], [4.063, 2.459, 4.553], [5.653, 7.91, 3.089], [1.142, 0.867, 2.931], [3.224, 0.821, 6.204], [3.38, 6.127, 0.936], [4.794, 2.808, 6.923], [1.482, 4.83, 8.064], [6.965, 8.454, 0.247], [0.37, 4.056, 4.841], [4.487, 4.665, 5.067], [0.934, 1.676, 5.156], [2.98, 7.362, 3.208], [7.688, 2.329, 3.45], [3.553, 4.047, 2.613], [1.716, 7.85, 1.18], [7.358, 1.264, 6.627], [5.53, 0.785, 5.591], [7.848, 8.401, 4.517], [0.56, 8.143, 7.522]]}}, "structure_relaxed_by_dft": {"cubic_cell_side_angstrom": 8.466, "positions_angstrom": {"B": [[1.818, 3.434, 7.372], [4.28, 5.04, 1.69], [7.598, 8.447, 7.434], [5.224, 1.579, 4.392], [5.306, 5.917, 5.354], [4.396, 3.817, 3.855], [7.718, 3.769, 1.415], [1.296, 7.686, 6.516], [2.826, 1.918, 0.917], [0.048, 3.739, 3.483], [2.747, 5.776, 8.047], [0.132, 1.868, 6.374], [5.669, 6.946, 7.172], [6.496, 2.79, 4.179], [2.121, 4.426, 2.435], [3.404, 2.548, 2.25], [0.6, 7.391, 4.91], [3.599, 2.333, 5.981], [3.245, 4.638, 5.85], [1.538, 2.227, 2.276], [3.752, 1.413, 3.468], [0.766, 7.46, 0.256], [1.492, 3.126, 4.843], [7.795, 4.111, 5.842], [7.584, 6.386, 5.723], [4.437, 7.041, 3.502], [7.79, 0.997, 0.99], [4.146, 1.068, 1.586], [7.145, 2.168, 2.055], [0.432, 0.062, 1.962], [1.806, 6.546, 3.903], [5.287, 5.406, 7.095], [6.373, 5.12, 3.26], [4.111, 3.628, 8.072], [7.028, 7.488, 3.623], [2.487, 0.332, 3.66], [5.465, 3.953, 6.135], [6.145, 4.709, 8.315], [2.843, 0.297, 0.673], [0.108, 1.213, 3.98], [3.048, 6.671, 5.811], [4.29, 7.44, 0.8], [0.759, 5.544, 5.446], [4.321, 0.04, 5.609], [5.364, 0.837, 2.926], [3.311, 8.358, 7.581], [5.559, 7.035, 1.786], [2.419, 6.784, 1.934], [0.126, 2.181, 0.183], [2.017, 0.595, 5.234], [0.099, 5.983, 2.121], [5.607, 0.643, 8.326], [7.086, 7.158, 1.108], [5.778, 1.616, 6.986], [6.891, 0.23, 5.648], [5.891, 3.248, 1.78], [5.769, 1.511, 1.46], [1.784, 3.984, 0.855], [0.01, 5.227, 8.047]], "N": [[2.485, 3.367, 5.979], [3.793, 4.991, 7.296], [7.77, 4.782, 2.577], [5.118, 4.104, 0.749], [8.175, 5.326, 6.574], [6.632, 6.075, 4.53], [4.274, 7.114, 5.174], [7.942, 7.33, 2.448], [1.508, 5.802, 2.634], [4.766, 7.901, 7.868], [5.132, 5.856, 2.63], [1.503, 3.328, 3.312], [6.657, 3.454, 5.507], [2.241, 5.681, 5.217], [2.804, 3.074, 0.013], [0.638, 2.594, 7.397], [2.581, 7.102, 7.09], [0.661, 3.005, 1.229], [5.775, 3.712, 3.26], [8.349, 6.353, 0.567], [6.881, 7.421, 6.52], [7.434, 4.283, 0.081], [4.077, 2.469, 4.527], [5.662, 7.911, 3.127], [1.164, 0.893, 2.939], [3.199, 0.814, 6.214], [3.386, 6.149, 0.932], [4.778, 2.81, 6.911], [1.492, 4.837, 8.078], [6.936, 8.451, 0.268], [0.36, 4.179, 4.868], [4.503, 4.657, 5.063], [0.923, 1.703, 5.162], [2.985, 7.371, 3.224], [7.709, 2.365, 3.465], [3.567, 4.047, 2.614], [1.716, 7.866, 1.187], [7.345, 1.258, 6.63], [5.508, 0.764, 5.592], [7.844, 8.401, 4.523], [0.535, 8.162, 7.525]]}}, "run_times": ["melt and quenches on learned NEPs in LAMMPS, and an anneal on PET-MAD-S 1.6, 6 runs (100 atoms): 5,653 to 6,043 s each on 4 vCPUs (AMD EPYC).", "r²SCAN+rVV10 relaxation in VASP, 5 runs (100 atoms): 535 to 827 s each on 16 vCPUs (AMD EPYC, Intel Xeon).", "r²SCAN response to a field in VASP, 3 runs (100 atoms): 504 to 991 s each on 16 vCPUs (AMD EPYC).", "r²SCAN+rVV10 force constants in VASP, with no result: 211 s on 16 vCPUs (Intel Xeon).", "r²SCAN+rVV10 elastic constants in VASP, 5 runs (100 atoms): 571 to 1,517 s each on 16 vCPUs (AMD EPYC, Intel Xeon).", "HSE06 levels in VASP, 4 runs (100 atoms): 44 to 72 s each on 16 vCPUs (AMD EPYC, Intel Xeon).", "r²SCAN optical spectrum in VASP, 4 runs (100 atoms): 119 to 255 s each on 16 vCPUs (AMD EPYC, Intel Xeon).", "r²SCAN response to a field in VASP, with no result: 1,116 s on 16 vCPUs (Intel Xeon).", "r²SCAN+rVV10 force constants in VASP, 2 runs (100 atoms): 379 to 518 s each on 16 vCPUs (AMD EPYC, Intel Xeon)."]}